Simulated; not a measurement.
{"formula": "Sc4GaSnC2", "space_group": "P-6m2", "property": "Mössbauer parameters", "of": {"nucleus": "119Sn"}, "method": {"name": "r²SCAN", "program": "dft", "known_error": "In our tests its isomer shifts missed 27 measured ones by 0.12 mm/s on average, and its splittings were typically a quarter off, and too large for tin(II)."}, "notes": ["The parameters are for atoms at rest. Velocities are for the γ ray of 23.87 keV. The splitting has the sign of eQVzz, for the excited level's tabulated quadrupole moment Q of −132 mb (Stone, IAEA, INDC(NDS)-0833, 2021).", "The isomer shift is against CaSnO₃ or SnO₂, from the density at the nucleus by a straight line that is fitted to the measured shifts of 27 sites. How well it ranks similar crystals hasn't been tested.", "Spin–orbit coupling is left out, which can move the gradients at and beside Sn. In our tests it moved some heavy elements' by next to nothing, and Bi's in Bi₂Se₃ by over half."], "structure": {"cell": {"a": 3.339, "c": 14.681}, "sites": [["Sc", "2g", 0, 0, 0.326], ["Sc", "2h", "1/3", "2/3", 0.159], ["Ga", "1a", 0, 0, 0], ["Sn", "1d", "1/3", "2/3", 0.5], ["C", "2i", "2/3", "1/3", 0.246]], "relaxed_in": "r²SCAN", "starting_structure": "a calculated one from the Open Quantum Materials Database"}, "values": {"sites": {"Sn": {"isomer_shift_mm_per_s": 2.25, "quadrupole_splitting_mm_per_s": 3.22, "Vzz_1e21_V_per_m2": -38.8, "asymmetry": 0, "Vzz_axis": "along c"}}}, "ground_state": {"method": "r²SCAN", "program": "dft", "energy_above_hull_meV_per_atom": 48, "magnetic_order": "none"}, "notes_on_the_results": {"notes": ["By Löwdin's projections, Sn's valence shell holds 1.55 s and 2.95 p electrons, of which the p orbital along the axis of Vzz holds 1.36 electrons, and the two across it 0.80 each on average. These counts move charge from anions to cations, so they compare only between sites with like neighbours, and to about 0.03 electron. In our tests such counts followed large changes of a gradient, but not always those of about 10%. In a few test crystals an s electron was worth about +3.6 mm/s of shift, and a p electron −0.4."]}, "run_times": {"this_property": ["r²SCAN single point with electric field gradients (8 atoms, 3,456 k-points): 13 s on 16 vCPUs (AMD EPYC).", "r²SCAN single point with electric field gradients (8 atoms, 1,805 k-points): 29 s on 4 vCPUs (AMD EPYC).", "r²SCAN single point (8 atoms, 900 k-points): 29 s on 4 vCPUs (AMD EPYC).", "Together these used 7.3 vCPU-minutes."]}}